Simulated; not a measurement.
{"material": "rutile TiO₂ with 1 N for O and 1 interstitial H in 8 formula units, in the lowest arrangement found, stress-free", "wanted": "its energy against competing phases", "series": ["rutile TiO₂ with 1 N for O in 8 formula units, made neutral, in the lowest arrangement found, stress-free: what makes it neutral changes", "rutile TiO₂ with n times 1 N for O and 1 interstitial H, in the lowest arrangement found, stress-free: the share changes"], "method": "Plane-wave PAW DFT in VASP 6.6.1 (a patched build, r10), at 0 K and without spin, in a neutral periodic cell, Ti₈HO₁₅N. It has a cutoff of 600 eV, mostly the GW potentials, a correction for Pulay stress, and 16 k-points, moved a quarter of a step off Γ. The learned potential PET-MAD relaxed all 10 distinct arrangements of the added and missing atoms. It then searched for distortions from 214 shaken starts, and PBEsol relaxed its lowest minimum. The arrangements had two searches, of which the second and longer favoured symmetric ones, and replaced the first only if PBEsol put it 3 meV per formula unit lower. Each functional relaxed the atoms and the lattice itself, and went on downhill wherever a vibration at Γ was unstable, alone or with a strain, whose stiffness was taken from the learned potential. So only distortions with this cell's period were tried. Each other phase has its own search and relaxations, in a cell and on a k-mesh of its own. HSE06's energies are for the r²SCAN+rVV10 structures, as PBEsol's on a fine k-mesh plus the hybrid's change from it on a coarse one.", "definitions": "A formula unit is that of the undoped host, TiO₂, with its share of any added or missing atoms. Energies have no zero-point or thermal part, and no surfaces. A cell's framework is the bonds of the cations on Ti's sites, up to 1.3 times each one's mean length. The cell counts as its phase while it keeps most of the ideal framework's bonds, gains few others, and keeps roughly its shape, so it may be tilted, distorted, or rebuilt around a dopant. Coordinations are Hoppe's effective ones.", "known_errors": ["Against measurements, where the first method is judged by marks that were set beforehand.", "The enthalpy from undoped rutile to anatase, brookite and α-PbO₂-type TiO₂, in r²SCAN+rVV10, PBEsol, the LDA and HSE06: 3 changes are off by 169%, 287%, 240% and 305% of their mean size (mark 50%); the sign is right in 0, 0, 0 and 0 of 3 (mark 100%). That misses.", "Every method here puts undoped anatase, brookite and α-PbO₂-type TiO₂ below rutile, though all three are measured to lie above it.", "In four cases, finer k-meshes moved these energies by up to 1.5 meV per formula unit (6% of that difference), and HSE06's by up to 4 meV (1% of that one).", "A doped cell is one arrangement, and not an average over them. So the arrangement, and the cell's shape, can decide the sign of a change, and of a trend with the share.", "The learned potential slightly favours polar forms. Of the first 135 cells that were searched again from another seed, two ended lower, by 1 and 4 meV per formula unit. "], "the anatase phase's energy over the rutile one's, in meV per formula unit": {"r²SCAN+rVV10": -15.7, "PBEsol": -68.5, "LDA": -43.1, "HSE06": -97.2, "methods_agree_on_the_sign": "yes"}, "changes": {"from": "rutile TiO₂, stress-free", "the anatase phase's energy over the rutile one's, in meV per formula unit": {"r²SCAN+rVV10": -11.4, "PBEsol": -5.7, "LDA": -8.5, "HSE06": -5.9, "methods_agree_on_the_sign": "yes"}}, "each_phase_in_r²SCAN+rVV10": {"rutile": {"space_group": "Cm", "a_b_c_A": [4.656, 4.553, 2.959], "volume_per_formula_unit_A3": 31.37, "mean_bond_A_and_coordination": {"Ti": [1.958, 5.9], "H": [1.029, 1.0]}, "framework's_bonds": {"ideal": 48, "lost": 0, "new": 0}, "largest_shift_from_an_ideal_site_A": 0.24, "HSE06_gap_eV": 3.54}, "anatase": {"space_group": "Cm", "a_b_c_A": [3.794, 3.767, 9.552], "volume_per_formula_unit_A3": 34.13, "mean_bond_A_and_coordination": {"Ti": [1.952, 5.9], "H": [1.027, 1.0]}, "framework's_bonds": {"ideal": 48, "lost": 0, "new": 0}, "largest_shift_from_an_ideal_site_A": 0.46, "HSE06_gap_eV": 3.41}}, "run_times": ["a search with the learned potential PET-MAD, 2 runs (25 atoms): 100 to 182 s each on 16 vCPUs (AMD EPYC).", "a search with the learned potential PET-MAD, 2 runs (25 atoms): 179 to 219 s each on 32 vCPUs (AMD EPYC).", "PBEsol relaxation in VASP, 4 runs (25 atoms): 161 to 506 s each on 16 vCPUs (AMD EPYC, Intel Xeon).", "PBEsol forces on displaced atoms in VASP, 11 runs (25 atoms): 624 to 1,264 s each on 16 vCPUs (AMD EPYC, Intel Xeon).", "r²SCAN+rVV10 relaxation in VASP, 2 runs (25 atoms): 1,010 to 1,250 s each on 16 vCPUs (AMD EPYC, Intel Xeon).", "PBEsol permittivity and Born charges by perturbation theory in VASP, 3 runs (25 atoms): 543 to 1,427 s each on 16 vCPUs (AMD EPYC, Intel Xeon).", "r²SCAN+rVV10 forces on displaced atoms in VASP, 8 runs (25 atoms): 609 to 1,043 s each on 16 vCPUs (AMD EPYC).", "r²SCAN+rVV10 relaxation under constant forces in VASP, 3 runs (25 atoms): 872 to 1,616 s each on 16 vCPUs (AMD EPYC).", "r²SCAN+rVV10 levels on a fine mesh in VASP (25 atoms): 480 s on 16 vCPUs (AMD EPYC).", "PBEsol relaxation under constant forces in VASP (25 atoms): 690 s on 16 vCPUs (AMD EPYC).", "PBEsol levels on a fine mesh in VASP, 3 runs (25 atoms): 194 to 265 s each on 16 vCPUs (AMD EPYC).", "LDA relaxation in VASP, 2 runs (25 atoms): 140 to 276 s each on 16 vCPUs (Intel Xeon).", "LDA forces on displaced atoms in VASP, 5 runs (25 atoms): 193 to 750 s each on 16 vCPUs (AMD EPYC, Intel Xeon).", "LDA permittivity and Born charges by perturbation theory in VASP (25 atoms): 1,249 s on 16 vCPUs (Intel Xeon).", "LDA relaxation under constant forces in VASP (25 atoms): 457 s on 16 vCPUs (AMD EPYC).", "LDA levels on a fine mesh in VASP (25 atoms): 289 s on 16 vCPUs (AMD EPYC).", "HSE06 single point in VASP, 2 runs (25 atoms): 510 to 755 s each on 32 vCPUs (AMD EPYC, Intel Xeon).", "dielectric-dependent hybrid single point in VASP (25 atoms): 513 s on 32 vCPUs (AMD EPYC).", "r²SCAN+rVV10 permittivity and Born charges in finite fields in VASP (25 atoms): 2,257 s on 32 vCPUs (AMD EPYC)."]}